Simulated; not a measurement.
{"formula": "Ni2RuPd", "space_group": "P4/mmm", "property": "magnetic ground state among collinear orders", "method": {"name": "r²SCAN", "program": "dft", "known_error": "On metals of V to Ni other than oxides and halides in our tests, it told rightly whether a magnet has a net moment or is an antiferromagnet in 82 of 96, made strong magnets' net moments 14% too large on average, and gave moments to 13 of 22 that have no magnetic order. Its competing phases and elements may have used any of our builds. Put on one zero, their energies agreed within 0.13 meV per atom in nine of ten, but about one magnetic run in fifty ended in another state."}, "values": {"magnetic_order": "none", "kind_of_order_is_decided_in_this_method": true, "net_moment_μB_per_formula_unit": 0.0}, "structure": {"cell": {"a": 2.626, "c": 7.169}, "sites": [["Ni", "2g", 0, 0, 0.2395], ["Ru", "1c", 0.5, 0.5, 0], ["Pd", "1d", 0.5, 0.5, 0.5]], "relaxed_in": "r²SCAN", "starting_structure": "a calculated one from the Alexandria database"}, "ground_state": {"method": "r²SCAN", "program": "dft", "energy_above_hull_meV_per_atom": 109}, "notes_on_the_results": {"notes": ["No lower state came from starting with parallel or opposed spins."]}}